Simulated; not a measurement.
{"formula": "MgPdF6", "space_group": "P-31c", "property": "electronic permittivity and Born charges", "method": {"name": "HSE06 perturbation theory, with the ions held, on the structure from r²SCAN", "program": "dft", "known_error": "In our tests of HSE06 on 19 crystals without moments, the electronic permittivity was typically 2% from the measured one, and at worst 35% too low."}, "notes": ["The indices and the reflectance, at normal incidence, hold well below the gap and above the vibrations, and the polarisability is by Clausius and Mossotti's relation. A single permittivity is a mean over directions, and the single index and the reflectance follow from the mean electronic permittivity. The principal indices are listed lowest first, and the birefringence is their spread.", "Tensors have x along a and y in the plane of a and b, and a Born tensor is that of the atom at its site's listed position, with a row for each direction of the field.", "The structure's stability wasn't tested in HSE06.", "The remaining notes are on the crystal's structure and ground state.", "In our tests on compounds of Rh, Ir, Pd, Pt or Au with oxygen or a halogen, the gap in r²SCAN was typically 30 to 50% narrower than HSE06's, which may itself be too wide."], "caution": "The crystal's structure or ground state is in some doubt; see the notes after the results.", "structure": {"cell": {"a": 4.864, "c": 9.17}, "sites": [["Mg", "2c", "1/3", "2/3", 0.25], ["Pd", "2b", 0, 0, 0], ["F", "12i", 0.0121, 0.3259, 0.1217]], "relaxed_in": "r²SCAN", "starting_structure": "a calculated one from the Alexandria database"}, "values": {"electronic_permittivity": 2.64, "refractive_index": 1.63, "principal_refractive_indices": [1.625, 1.627, 1.627], "birefringence": 0.002, "reflectance_below_the_gap": 0.057, "electronic_polarisability_Å3_per_formula_unit": 7.94, "electronic_permittivity_tensor": [[2.65, 0, 0], [0, 2.65, 0], [0, 0, 2.64]], "born_charges_e": [{"site": "Mg", "mean": 2.55, "tensor": [[2.39, 0, 0], [0, 2.39, 0], [0, 0, 2.88]]}, {"site": "Pd", "mean": 3.15, "tensor": [[3.18, 0.01, 0], [-0.01, 3.18, 0], [0, 0, 3.08]]}, {"site": "F", "mean": -0.95, "tensor": [[-0.53, 0.33, 0.26], [0.14, -1.32, -0.69], [0.1, -0.65, -0.99]]}]}, "ground_state": {"method": "r²SCAN", "program": "dft", "energy_above_hull_meV_per_atom": 8, "magnetic_order": "none"}, "notes_on_the_results": {"notes": ["The remaining notes are on the crystal's structure and ground state.", "The crystal lies 8 meV per atom above another structure of this formula, a measured one (COD 1537398) in space group R-3."]}, "run_times": {"this_property": ["HSE06 single point (16 atoms, 32 k-points): 28 s on 16 vCPUs (Intel Xeon).", "HSE06 DFPT permittivity and Born charges with their ground state (16 atoms, 32 k-points, further k-points of its own for the field's response): 92 s on 16 vCPUs (Intel Xeon).", "Together these used 32 vCPU-minutes."]}}